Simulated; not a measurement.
{"material": "amorphous SiO₂/largely crystalline HfO₂ with an oxide layer of 75% Pr and 25% Sc", "family": "dipole layers between amorphous silica and largely crystalline hafnia", "design": {"dopant": "Pr", "codopant": "Sc", "share": 25}, "added_cations_1e14_per_cm2": {"Pr": 5.44, "Sc": 1.81}, "method": "Learned potentials made this structure. NEP89 quenched the two films, and PET-MAD relaxed them, and then, with every mass set to 25 u, melted the middle of the stack at 5000 K, held it at 3200 K for 4.5 ps, cooled it to 1400 K in 9 ps and then to 100 K, and relaxed it. r²SCAN in our DFT code at 500 eV (PAW, Γ point, dipole correction) then relaxed it for up to 12 steps, towards 0.12 eV/Å. Atoms tagged 0 stayed where the potentials put them, and those tagged 2 moved as one body. The undoped stacks' and crystalline oxides' values were calculated beforehand in our DFT code, with the same PAW files. A threshold shift is the vacuum step of a blank, which is the same stack with a layer of HfO₂, less this stack's. The learned potential is poor for open 4f shells, so it melted La in place of Pr, and only the DFT relaxation tells the two apart. There Pr is trivalent, with its 4f electrons held in the core, so their levels are left out of the gap.", "check_against_measurements": "This method missed its check: for six elements, differences between mean shifts were 0.32 V off, where 0.25 was allowed and predicting no change gives 0.44. That supports a large change's direction, and not its size. The other quantities are unchecked. No measured shift was compared for Pr. Measured with Sc alone, in other stacks: −0.05 V for a whole film of its oxide, with fixed charge taken out (Adachi et al., ECS Transactions 11(4), 157, 2007).", "limits": "There is no silicon channel, gate metal or fixed charge, and the layer was put at the interface by hand. The potentials have no explicit long-range electrostatics. PET-MAD's energies favour large dipoles more than r²SCAN's do, so it probably exaggerates differences between layers. The slab's free faces can set its gap. The melt's height is fixed by an assumed volume for each oxide, which the added thickness mostly repeats.", "note": "This is one small glass. Its step scatters from glass to glass by 0.6 to 1.2 V, depending on the layer, so only the mean of many is a prediction. A state's shares are as our DFT code divides it among the atoms, and another division would give other shares.", "caution": "Some of these results are doubtful; see the notes after them.", "zero_of_the_shifts": "The blank only adds HfO₂ to HfO₂, which should shift nothing, yet its vacuum step lies 0.26 ± 0.05 V from that of the stack with no layer, for an unknown cause. So the zero of these shifts is unsure by about that much, and those from the blank were mostly more negative than the measured ones.", "threshold_shift_of_all_cells_V": {"mean": -0.651, "standard_error": 0.072, "cells": 128, "mean_from_the_stack_with_no_layer": -0.387}, "r2SCAN": {"vacuum_step_hafnia_less_silica_eV": -2.381, "slab_gap_eV": 3.834, "highest_filled_state_shares": {"O": 0.94, "Si": 0.04, "Hf": 0.0, "Sc": 0.01, "Pr": 0.01}, "lowest_empty_state_shares": {"O": 0.47, "Si": 0.02, "Hf": 0.05, "Sc": 0.01, "Pr": 0.45}, "threshold_shift_V": 0.919, "largest_force_left_eV_per_angstrom": 0.659, "dopants": {"Pr": {"effective_coordination_number": 5.13, "oxygen_bond_angstrom": 2.37, "share_of_its_oxygens_on_Si": 0.52, "share_of_its_oxygens_on_Hf": 0.52}, "Sc": {"effective_coordination_number": 4.35, "oxygen_bond_angstrom": 2.076, "share_of_its_oxygens_on_Si": 0.64, "share_of_its_oxygens_on_Hf": 0.45}}, "Si_O_Si_bridges": 40, "oxygens_on_one_Si": 16, "O_O_bonds": 0}, "structure_from_the_learned_potentials": {"cell_angstrom": [10.5, 10.5, 29.0], "elements": "O Si O O O O O O O O O O O Si Si Si O O Si Si O O O O Si Si O Si Si O Si O Si O O O O Si O Si Si O O O Si O O O O O Si O O O O O O O Si O Si O Si O O Si Si Si Si O O O Hf O O Hf Hf O O O O O O O O O O O O Hf O O O Hf O Hf O O O O O O Hf O Hf O O Hf Hf Hf O O Hf O O O Hf Hf O O O O Hf O Hf Hf O Hf O Hf O Hf O O Hf Hf O O O Hf O O O Hf O Sc Pr Pr O O Pr O Pr O O Sc O Pr O O O O O Pr", "tags": "01100111000100001100110111110001100100111000001010010110000111100011001111121122222111212221111211212221112211212222112211212122112221122211121211111111111111111111", "positions_angstrom": [[9.02, 7.674, 5.938], [9.095, 8.669, 13.695], [3.01, 7.727, 11.042], [6.569, 7.898, 8.548], [5.704, 0.952, 7.59], [0.822, 1.698, 11.325], [4.709, 4.134, 11.902], [2.821, 1.517, 9.663], [7.184, 9.766, 6.001], [5.627, 4.313, 5.372], [6.888, 3.154, 7.257], [2.316, 9.967, 12.37], [9.786, 10.264, 5.898], [10.114, 6.482, 6.277], [3.222, 9.884, 6.219], [6.782, 3.162, 5.629], [10.028, 8.477, 12.291], [2.136, 3.794, 12.526], [4.653, 4.762, 6.638], [9.652, 3.538, 5.913], [5.726, 5.934, 10.26], [0.661, 7.125, 10.296], [3.261, 10.345, 7.771], [5.748, 2.626, 9.635], [3.64, 3.913, 13.182], [1.996, 7.836, 9.702], [1.752, 9.44, 9.582], [9.829, 7.311, 11.147], [9.175, 4.836, 8.535], [6.327, 1.685, 5.138], [5.993, 0.391, 6.066], [8.628, 7.693, 10.163], [3.001, 8.52, 12.52], [0.166, 2.249, 5.772], [3.303, 5.57, 6.214], [7.47, 4.135, 11.456], [5.41, 5.811, 7.604], [2.508, 6.942, 6.631], [4.464, 8.741, 13.199], [7.454, 10.326, 11.987], [7.795, 8.749, 9.275], [2.224, 7.022, 8.223], [3.272, 8.268, 6.138], [9.987, 6.098, 7.869], [8.67, 9.215, 6.429], [1.891, 0.118, 5.597], [9.372, 5.993, 11.951], [4.352, 3.371, 7.475], [7.315, 9.844, 10.393], [10.084, 5.055, 5.466], [0.534, 0.724, 6.301], [9.699, 4.327, 9.98], [1.067, 7.062, 5.919], [2.178, 7.637, 13.732], [8.782, 0.697, 12.264], [8.748, 9.251, 8.051], [8.274, 3.358, 5.057], [9.363, 3.619, 7.496], [5.638, 2.512, 8.063], [6.086, 0.57, 12.413], [6.082, 5.024, 11.556], [0.758, 1.776, 13.809], [9.062, 4.472, 11.464], [4.597, 10.316, 5.498], [0.81, 0.624, 7.93], [6.348, 6.304, 8.804], [2.14, 8.069, 15.317], [0.858, 2.769, 12.501], [2.168, 0.381, 8.82], [7.698, 5.417, 8.799], [0.818, 7.722, 16.196], [9.897, 3.569, 12.537], [3.723, 7.88, 18.351], [7.59, 9.045, 13.097], [1.926, 1.394, 18.494], [1.976, 0.811, 23.51], [1.969, 10.363, 19.862], [0.396, 8.907, 20.202], [3.725, 7.21, 23.942], [3.725, 10.017, 23.883], [7.224, 10.019, 23.89], [7.227, 1.96, 23.941], [3.726, 4.768, 23.888], [7.301, 3.66, 20.423], [2.12, 6.608, 18.553], [7.184, 8.851, 20.298], [8.966, 4.814, 21.934], [10.499, 6.193, 19.816], [8.974, 7.535, 22.127], [8.975, 0.813, 23.513], [5.474, 10.062, 21.929], [6.336, 5.925, 12.835], [8.562, 4.111, 15.285], [1.804, 0.438, 16.634], [8.983, 3.61, 18.191], [1.976, 6.062, 23.515], [6.592, 6.149, 16.255], [0.877, 4.965, 15.473], [8.965, 10.063, 21.928], [1.749, 3.872, 18.149], [7.224, 4.77, 23.896], [5.475, 4.814, 21.933], [5.477, 0.812, 23.514], [5.585, 3.221, 18.561], [1.739, 5.042, 19.825], [4.86, 6.397, 18.848], [3.725, 1.958, 23.94], [0.226, 3.398, 22.414], [0.265, 7.689, 18.329], [9.61, 5.745, 15.615], [1.973, 4.81, 21.932], [9.871, 9.919, 14.348], [3.728, 8.648, 22.412], [1.976, 2.283, 22.123], [5.476, 7.535, 22.129], [1.973, 10.058, 21.927], [5.644, 4.742, 19.84], [8.85, 10.135, 19.811], [0.223, 10.017, 23.88], [0.226, 7.21, 23.94], [3.527, 1.37, 16.563], [0.244, 3.647, 20.271], [0.226, 8.647, 22.41], [0.078, 1.488, 16.632], [7.226, 3.403, 22.417], [8.894, 4.834, 19.774], [7.227, 7.211, 23.943], [3.726, 3.399, 22.414], [7.302, 5.974, 19.496], [3.628, 2.673, 18.259], [0.227, 1.958, 23.939], [8.974, 6.064, 23.518], [5.478, 2.285, 22.128], [1.937, 9.347, 18.047], [5.608, 10.288, 19.762], [5.477, 6.063, 23.518], [8.976, 2.287, 22.126], [0.224, 4.768, 23.886], [7.272, 0.732, 19.311], [0.109, 2.498, 18.412], [3.61, 3.973, 20.132], [1.976, 7.532, 22.125], [3.985, 0.971, 19.674], [7.225, 8.652, 22.414], [3.57, 8.864, 20.178], [2.682, 5.19, 16.123], [7.197, 7.577, 17.924], [5.462, 7.0, 14.414], [3.778, 5.075, 14.286], [9.18, 8.99, 18.2], [4.426, 1.686, 11.115], [4.034, 2.396, 13.607], [4.886, 0.545, 14.571], [4.035, 3.975, 16.757], [2.574, 9.642, 15.328], [0.428, 0.122, 12.448], [6.723, 1.681, 15.352], [8.993, 1.811, 14.599], [10.389, 0.949, 19.712], [3.384, 7.278, 16.161], [9.377, 6.379, 17.506], [8.922, 7.323, 14.551], [5.288, 9.174, 18.053], [6.522, 3.761, 16.449]]}, "structure_after_r2SCAN": {"cell_angstrom": [10.5, 10.5, 29.0], "elements": "O Si O O O O O O O O O O O Si Si Si O O Si Si O O O O Si Si O Si Si O Si O Si O O O O Si O Si Si O O O Si O O O O O Si O O O O O O O Si O Si O Si O O Si Si Si Si O O O Hf O O Hf Hf O O O O O O O O O O O O Hf O O O Hf O Hf O O O O O O Hf O Hf O O Hf Hf Hf O O Hf O O O Hf Hf O O O O Hf O Hf Hf O Hf O Hf O Hf O O Hf Hf O O O Hf O O O Hf O Sc Pr Pr O O Pr O Pr O O Sc O Pr O O O O O Pr", "tags": "01100111000100001100110111110001100100111000001010010110000111100011001111121122222111212221111211212221112211212222112211212122112221122211121211111111111111111111", "positions_angstrom": [[9.02, 7.674, 5.938], [9.029, 8.805, 13.608], [3.069, 7.831, 10.923], [6.569, 7.898, 8.548], [5.704, 0.952, 7.59], [0.824, 1.837, 11.46], [4.667, 4.255, 11.786], [2.754, 1.525, 9.686], [7.184, 9.766, 6.001], [5.627, 4.313, 5.372], [6.888, 3.154, 7.257], [2.257, 10.112, 12.179], [9.786, 10.264, 5.898], [10.114, 6.482, 6.277], [3.222, 9.884, 6.219], [6.782, 3.162, 5.629], [9.947, 8.572, 12.207], [2.1, 3.982, 12.518], [4.653, 4.762, 6.638], [9.652, 3.538, 5.913], [5.755, 6.01, 10.274], [0.682, 7.148, 10.326], [3.261, 10.345, 7.771], [5.776, 2.666, 9.627], [3.629, 4.112, 13.103], [1.984, 7.858, 9.653], [1.68, 9.447, 9.534], [9.82, 7.339, 11.12], [9.175, 4.836, 8.535], [6.327, 1.685, 5.138], [5.993, 0.391, 6.066], [8.612, 7.688, 10.142], [2.968, 8.681, 12.338], [0.166, 2.249, 5.772], [3.303, 5.57, 6.214], [7.479, 4.152, 11.444], [5.41, 5.811, 7.604], [2.508, 6.942, 6.631], [4.394, 8.973, 13.071], [7.384, 10.445, 11.869], [7.784, 8.751, 9.252], [2.224, 7.022, 8.223], [3.272, 8.268, 6.138], [9.987, 6.098, 7.869], [8.67, 9.215, 6.429], [1.891, 0.118, 5.597], [9.385, 6.03, 11.958], [4.352, 3.371, 7.475], [7.288, 9.864, 10.334], [10.084, 5.055, 5.466], [0.534, 0.724, 6.301], [9.716, 4.345, 9.992], [1.067, 7.062, 5.919], [2.082, 7.79, 13.468], [8.725, 0.817, 12.119], [8.748, 9.251, 8.051], [8.274, 3.358, 5.057], [9.363, 3.619, 7.496], [5.638, 2.512, 8.063], [6.023, 0.705, 12.273], [6.104, 5.07, 11.54], [0.923, 1.958, 13.981], [9.066, 4.514, 11.466], [4.597, 10.316, 5.498], [0.81, 0.624, 7.93], [6.348, 6.304, 8.804], [2.0, 8.295, 15.027], [0.886, 2.917, 12.615], [2.168, 0.381, 8.82], [7.698, 5.417, 8.799], [0.738, 7.741, 15.871], [9.875, 3.617, 12.594], [3.54, 8.158, 17.941], [7.522, 9.23, 13.052], [1.66, 1.559, 17.826], [1.785, 1.07, 23.028], [1.746, 10.594, 19.308], [0.171, 9.141, 19.768], [3.534, 7.469, 23.46], [3.534, 10.276, 23.401], [7.033, 10.278, 23.408], [7.036, 2.219, 23.459], [3.535, 5.027, 23.406], [7.141, 3.906, 19.921], [2.02, 6.666, 17.997], [6.974, 9.13, 19.82], [8.775, 5.073, 21.452], [10.435, 6.458, 19.467], [8.784, 7.794, 21.645], [8.784, 1.072, 23.031], [5.283, 10.321, 21.447], [6.338, 5.89, 12.869], [8.174, 4.171, 14.903], [1.519, 1.029, 15.769], [8.831, 3.931, 17.704], [1.785, 6.321, 23.033], [6.519, 6.282, 15.998], [0.514, 5.019, 15.285], [8.774, 10.322, 21.447], [1.478, 4.045, 17.735], [7.033, 5.029, 23.414], [5.284, 5.073, 21.452], [5.286, 1.072, 23.032], [5.379, 3.426, 18.045], [1.559, 5.24, 19.391], [4.722, 6.678, 18.447], [3.535, 2.217, 23.458], [0.036, 3.658, 21.933], [0.126, 7.933, 17.96], [9.221, 5.744, 15.451], [1.782, 5.069, 21.45], [9.869, 10.068, 14.196], [3.537, 8.907, 21.93], [1.786, 2.542, 21.641], [5.285, 7.794, 21.647], [1.782, 10.318, 21.446], [5.479, 4.963, 19.351], [8.657, 10.382, 19.337], [0.033, 10.276, 23.398], [0.036, 7.469, 23.458], [3.372, 1.691, 16.057], [0.024, 3.884, 19.824], [0.035, 8.906, 21.929], [-0.371, 1.684, 16.271], [7.035, 3.662, 21.936], [8.737, 5.166, 19.274], [7.036, 7.47, 23.461], [3.536, 3.658, 21.932], [7.106, 6.278, 19.249], [3.367, 2.891, 17.828], [0.037, 2.218, 23.458], [8.784, 6.323, 23.036], [5.287, 2.544, 21.647], [1.777, 9.384, 17.704], [5.405, 10.56, 19.287], [5.286, 6.322, 23.037], [8.785, 2.546, 21.645], [0.034, 5.027, 23.404], [7.082, 0.99, 18.868], [-0.14, 2.712, 18.006], [3.429, 4.177, 19.678], [1.785, 7.792, 21.643], [3.722, 1.196, 19.187], [7.034, 8.911, 21.933], [3.442, 9.114, 19.756], [2.225, 5.562, 16.066], [7.012, 7.812, 17.639], [5.324, 7.18, 14.243], [3.745, 5.311, 14.15], [8.994, 9.197, 17.763], [4.372, 1.89, 11.102], [4.062, 2.602, 13.527], [4.768, 0.588, 14.404], [3.668, 4.354, 16.489], [2.309, 9.883, 15.008], [0.35, 0.162, 12.306], [6.595, 1.648, 15.179], [8.701, 1.952, 14.371], [10.237, 1.168, 19.311], [3.307, 7.595, 15.818], [9.149, 6.549, 17.326], [8.812, 7.484, 14.461], [5.12, 9.435, 17.565], [5.994, 3.912, 15.836]]}, "notes_on_the_results": {"known_limit": "Where our DFT code holds a lanthanide's 4f shell in the core, it uses pslibrary's PAW files with an added f projector. That projector was set by agreement with VASP, so a repeat in VASP isn't wholly independent. "}, "run_times": ["melt and quench of 2 cells with the learned potential PET-MAD, 64 runs (164 atoms): 2,229 to 6,141 s each on 4 vCPUs (AMD EPYC, Intel Xeon).", "r²SCAN relaxation in our DFT code, 128 runs (164 atoms): 141 to 1,591 s each on 16 vCPUs (AMD EPYC, Intel Xeon).", "HSE06 single point in our DFT code, 4 runs (164 atoms): 401 to 1,098 s each on 16 vCPUs (AMD EPYC, Intel Xeon)."]}